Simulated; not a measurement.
{"formula": "BAs", "crystal": "BAs", "space_group": "F-43m", "property": "how much a point defect lowers the lattice thermal conductivity", "of": {"defect": "Al between the atoms", "charge": 1, "unpaired_electrons": 0, "masses_amu": {"Al": 27.0}, "1e20_per_cm3_as_percent_of_the_atoms": 0.14}, "series": ["Defects between the atoms in BAs, at a charge of +1, as scatterers of heat", "Al between the atoms in BAs, at each charge, as a scatterer of heat", "Al between the atoms in different crystals, at a charge of +1, as a scatterer of heat"], "method": {"programs": "VASP 6.6.1 for the forces, phono3py 4.13 for three-phonon scattering and the Boltzmann equation, FourPhonon 1.3 for four-phonon scattering, and our own scripts for the sum over the three lowest branches, isotope scattering (by Tamura's formula), relaxations, force constants and T-matrix", "steps": ["The defect's spin and starting structure were taken from a separate search of ours in VASP, among several structures. ", "It was relaxed in r²SCAN in supercells of 64 and 216 sites, and from r²SCAN's structure in HSE06 and in PBEsol in 64, each at that method's own lattice constants, in a uniform background charge. Since one k-point can distort a defect in the small supercell, r²SCAN relaxed it there with 4 symmetric ones, and the force that one alone then leaves was taken out of the other two methods' relaxations. Its distances and stretching constants are given for the large supercell in r²SCAN, and for the small one in the other two.", "In each of those, force constants were calculated for the guest and its first neighbours, and for any far-moved or spin-bearing atoms and their neighbours, by moves of ±0.02 Å, with symmetry used for equivalent atoms. HSE06 and PBEsol take the change from the small supercell to the large one from r²SCAN. Further out, to about 9 Å, the change in the force constants comes from the defect's strain and the pure crystal's third-order constants.", "Each phonon's rate of scattering is the T-matrix's, which holds to all orders for one defect in an endless crystal (after Mingo and others, 2010). It's averaged over the defect's orientations, multiplied by the concentration, and added to the phonon's other rates. A rate that is given for a frequency is a weighted mean over the phonons within about 12% of it, each scaled to it as the fourth power (or within about 20% and as the square, for the pure crystal's). So near a sharp resonance it can be far from the rate at that very frequency. Mass and bonds interfere, so their separate parts don't add up to the whole. A resonance here is a frequency at which one scattering channel's phase shift rises through an odd multiple of π/2, where that channel scatters as strongly as it can. It may be sharp or very broad, and is counted only if the shift goes on by at least 0.1π before it falls back. The shifts are found with the crystal's spectrum smoothed over about 0.2% of its highest frequency, so a resonance that needs a sharper feature of that spectrum, such as a flat band's edge, isn't counted. In 200 tests on coarser grids of frequencies and wavevectors, 96% gave the same result within 3%. In the others the lowest resonance moved by up to 60%, or was found on only one grid.", "The pure crystal was relaxed in each method, at 0 K and with no thermal expansion. HSE06's was relaxed in r²SCAN with the hybrid's change in the forces and stress added, as found in a supercell of 64 atoms.", "Its harmonic force constants come from moving each atom by ±0.02 Å, in r²SCAN in a supercell of 216 atoms. HSE06's and PBEsol's are those, plus the method's own difference from r²SCAN in 64 atoms. Each supercell has one k-point, away from Γ, and a cutoff of 420 eV. The dipoles' long-range part has VASP's Born charges in PBEsol, and the electronic permittivity in r²SCAN from our DFT code.", "Its third- and fourth-order constants were fitted to the forces in small, randomly shaken supercells, in r²SCAN and in PBEsol. HSE06 has no fit of its own. It takes r²SCAN's, with the third order multiplied by 1.04, the ratio of the two methods' cubic forces in one shaken supercell.", "The conductivity is the lattice's alone, with three-phonon, four-phonon and natural isotope scattering, and is a mean over directions unless one is named. Relaxation times were summed over a mesh of 29,791 wavevectors, except in the three lowest branches, which our own script summed over 6,000 distinct ones that crowd towards Γ. There the three- and four-phonon rates are interpolated, with the three-phonon ones near Γ calculated on meshes two and four times as fine. For longer waves than were calculated, both are taken to fall as the square of the frequency. What the full solution of the Boltzmann equation adds to the relaxation times' result was taken from a mesh of 9,261 wavevectors, and the tunnelling between branches was added."], "known_error": "This method missed our pass mark against measurements at 300 K. For 11 impurities that give few free carriers, r²SCAN's added thermal resistivity is typically off by a factor of 1.6, either way, where the mark was 1.5. The worst three are off by 2.5 to 3, and the conductivity itself typically by 22%. Of 21 pairs of their samples that differ clearly, 15 are in the right order. A twelfth impurity gave no result. No interstitial is in that check. It's much worse for dopants that give free carriers. For five in Si, 3C-SiC and GaN, the measured added resistivity is typically four times r²SCAN's, and can be far more, probably because the carriers' own scattering is left out. So these values aren't those of a crystal with that many free carriers. The change in the force constants is cut off beyond the nearest atoms, in every method alike. Against r²SCAN's own forces for a frozen sound wave, on ten dopants, that put the bonds' part of the scattering off by about 10% in the middle of the acoustic band, and by a typical factor of 1.5 (2.7 at worst) at the lowest frequencies tested, either way. Against published calculations of 12 defects, r²SCAN's added resistivity is within 40% for nine. For three shallow dopants it's about two to four times smaller than theirs, which we haven't explained."}, "structure": {"host": {"sites_in_r²SCAN": [["B", "4a", 0.0, 0.0, 0.0], ["As", "4c", 0.25, 0.25, 0.25]], "starting_structure": "a measured one from the Crystallography Open Database"}, "the_guest's_place_in_r²SCAN_as_fractions_of_the_cell": [0.25, 0.25, 0.75], "nearby_atoms_in_r²SCAN_in_Å_from_the_guest_with_x_along_a_and_y_in_the_plane_of_a_and_b": [["Al", 0.0, 0.0, 0.0], ["B", -1.22, -1.22, 1.22], ["B", 1.22, 1.22, 1.22], ["B", -1.22, 1.22, -1.22], ["B", 1.22, -1.22, -1.22], ["As", 0.0, 0.0, 2.54], ["As", -2.54, 0.0, 0.0], ["As", 0.0, 2.54, 0.0], ["As", 0.0, -2.54, 0.0], ["As", 2.54, 0.0, 0.0], ["As", 0.0, 0.0, -2.54]]}, "notes": {"on all the methods": ["These values are for this defect alone, spread at random, with no clusters or precipitates. The higher concentrations may be far more than the crystal can dissolve.", "A charged defect comes with free carriers or with other defects that balance its charge, and their own scattering is left out, as is any heat that carriers conduct. For a shallow dopant, the free carriers can scatter more than the dopant does.", "Spin–orbit coupling is left out.", "In r²SCAN, the added resistivity at 1e20 per cm³ changes by 4.7% without the finest mesh of wavevectors, by relaxation times.", "The pure crystal's own force constants and scattering rates were calculated once beforehand, in 80 core-hours, which the runs below leave out.", "VASP prints its BRMIX warning once in a charged cell's first, rough run, since that starts from neutral atoms' density. That one is harmless."], "on r²SCAN": ["Left free, it lost some of the symmetry of r²SCAN's structure in the small supercell, but gained only 10 meV by that. The single k-point lacks that symmetry too and is the likely cause, so it was relaxed again with the symmetry held, and that is the structure used."], "on HSE06": ["Force constants that should be equal differ from their mean by up to 1.00 eV/Å², or 5.1% of a host atom's stiffness, so they are rough."], "on PBEsol": ["Force constants that should be equal differ from their mean by up to 0.83 eV/Å², or 4.6% of a host atom's stiffness, so they are rough."]}, "run_times": ["r²SCAN relaxation in VASP, 3 runs (65 to 217 atoms): 187 to 500 s each on 32 vCPUs (AMD EPYC, Intel Xeon).", "r²SCAN relaxation in VASP (65 atoms): 43 s on 16 vCPUs (Intel Xeon).", "r²SCAN force constants in VASP, 2 runs (65 atoms): 414 to 930 s each on 16 vCPUs (AMD EPYC).", "the change in the force constants, and the supercell's stability, 8 runs: 1 to 3 s each on 4 vCPUs (AMD EPYC, Intel Xeon).", "r²SCAN force constants in VASP, 6 runs (217 atoms): 856 to 1,881 s each on 32 vCPUs (AMD EPYC, Intel Xeon).", "the T-matrix, and the Boltzmann equation in phono3py, 3 runs: 259 to 298 s each on 16 vCPUs (AMD EPYC, Intel Xeon).", "the scattering's phase shifts, for any resonances, 3 runs: 49 to 91 s each on 16 vCPUs (AMD EPYC, Intel Xeon).", "HSE06 relaxation in VASP (65 atoms): 257 s on 16 vCPUs (AMD EPYC).", "HSE06 force constants in VASP, 3 runs (65 atoms): 756 to 2,273 s each on 16 vCPUs (AMD EPYC, Intel Xeon).", "PBEsol relaxation in VASP (65 atoms): 38 s on 16 vCPUs (AMD EPYC).", "PBEsol force constants in VASP, 2 runs (65 atoms): 151 to 492 s each on 16 vCPUs (Intel Xeon)."]}